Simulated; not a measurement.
{"defect": "interstitial O", "place": "9.2 Å into the Si₀.₇₅Ge₀.₂₅ from interface 2, strained Si₀.₇₅Ge₀.₂₅(110) under SiO₂", "stack": "SiO₂ on strained Si₀.₇₅Ge₀.₂₅(110)", "series": ["interstitial O beside site 64 in a stack of SiO₂ on Si(110), and in stacks of the same bonding, by the channel's share of Ge"], "model": "The clean cell has 231 atoms and is 10.9 × 11.5 Å in the plane. It repeats 19 Å of Si₀.₇₅Ge₀.₂₅ and 12 Å of amorphous SiO₂, with no vacuum. In the plane the Si₀.₇₅Ge₀.₂₅ has r²SCAN's lattice constant of Si (a = 5.444 Å). The alloy has its share of Ge in each plane, at random, but its atoms that bond to the film's anions are all Si, and so are those that bear H. Its band edges are those of a 16-atom cell, which in r²SCAN lay within 0.06 eV (about 10% of the gap) of the mean of six random 64-atom ones. The film is one small, fully bonded network of about 2.3 g/cm³, which stands in for the glass. The channel's atoms with one, two and three bonds to O number 10, 1 and 0 at interface 1, and 10, 0 and 0 at interface 2. The cell has the bonds of a model of SiO₂ on Si(110). That is one of 48 networks that were annealed by switching bonds under a model of springs, with six H atoms on chosen sorts of site. The learned potential PET-MAD relaxed the lowest, and r²SCAN chose among eight for a low energy, a clean gap, a small field in the channel and a usual density. The cell was aged until 47 anneals and pushes with PET-MAD proposed nothing that r²SCAN put 0.01 eV lower. r²SCAN then relaxed its atoms and its period. A real interface has many local structures, and this is only one.", "method": "Plane-wave PAW DFT in our DFT code, with waves that fade out about a cutoff of 510 eV and end at 561, the one k-point (¼, ¼, ¼) and 0.01 eV of Gaussian smearing. The meta-GGA r²SCAN and the screened hybrid HSE06 each relaxed all the atoms, at a fixed lattice. The learned potential PET-MAD, which knows no charge, relaxed 68 starts near this site and proposed 27 forms. Rough neutral single points, and then the relaxed states' orbitals, suggested which charges could be stable with the Fermi level between about -0.3 and 1.1 eV on HSE06's scale below. No charge past ±4 was tried, nor past ±2 in a cell that differs from the clean one only by an O atom or an added H. r²SCAN relaxed the likeliest forms, and some that were built by rule, with the charge +1, 0 or −2. In each charge that it held, it also relaxed any new form among the lowest two that another learned potential found from those forms and 32 or more distortions. That search had two rounds, whose starts and forms are counted together, repeats included. The second had more and other distortions, and handed up to twice as many forms to r²SCAN. HSE06 relaxed the lowest of them and further starts, with the charge +1 or 0. Each charge's lowest state was then solved again, in every functional, with a free spin and a search for lower electronic states. A charge counts only if it stays at the defect. Its periodic images are removed by this study's own solution of Komsa and Pasquarello's model, with a Gaussian charge and a fitted dipole between layers of calculated permittivity, lined up at the far atoms. As a check, HSE06 relaxed each state again in a cell of twice the area, without that search. A layer's band edges are calculated apart, in the same functional on a k-mesh, and lined up by the potential at its inner atoms. They are the bulk material's, and lack a thin layer's confinement, though a monolayer's are those of the lone sheet. A crystal's have r²SCAN's shift from spin–orbit coupling, which nothing else has, and a glass's lie in the tails of its bands. No energy has vibrations or temperature.", "known_errors": "Against 10 measured levels of dangling bonds at Si and SiC under SiO₂, HSE06 was 0.58 eV off on average (28% of the gap). That failed our check, as it did no better between like cases than predicting no change. On Si its +1/0 levels were on average 0.31 eV too low (28%), and its 0/−1 levels 0.13 eV too high (12%). On SiC those of a C adatom over a second-layer C, which may not be the measured centre, were 2.01 eV too high (62%). Against 46 measured levels of main-group defects in bulk crystals, placed in the middle of such stacks' channels, HSE06 gave a value for 43, and was 0.13 eV off on average (7% of the gap). That missed our marks, but beat predicting no change between like cases. Against 24 measured levels of transition metals placed likewise, HSE06 was 0.18 eV off on average (13% of the gap). That passed our check. Against 9 measured levels in insulators, which are less surely assigned, HSE06 gave a value for 7, and was 0.54 eV off on average (8% of the insulator's calculated gap), mostly too low. That missed our marks, but beat predicting no change between like cases. Against 36 measured valence offsets at insulators, HSE06 was 0.73 eV off on average (36% of their size), mostly too low. That missed our marks, but beat predicting no change between like cases. HSE06's isotropic hyperfine couplings were a median of 22% from 9 measured ones. That missed our marks, but beat predicting no change between like cases. A 4×4 k-mesh moved r²SCAN's formation energies of seven defects by up to 0.03 eV (about 1%) in a stack on Si that is 12 Å wide, and a Si vacancy's by 0.18 eV (about 5%) in one of 11 Å. The search for forms had one round unless the method says two, and it can miss a lower one, above all in a glass. After one round, a harder search put some charge over 0.1 eV lower in r²SCAN in 18 of 70 random defects, by 0.55 eV on average (19% of those formation energies) and up to 1.3. After two, a third round did so in 8 of 50 others, by 0.47 eV on average (23% of those formation energies) and up to 1.0. A state with fewer than two unpaired electrons had our DFT code's light search for lower electronic states, and its standard one lowered none of 180 such states. In 139 defects, VASP's r²SCAN levels on the same structures differed by 0.02 eV on average (0.8% of the first layer's HSE06 gap).", "notes": ["None of the other charges that were tried gave HSE06 a deep level in that range. This cell can't show a shallow level."], "conventions": "Edges, levels and orbitals count from each functional's own valence edge of Si₀.₇₅Ge₀.₂₅, where that layer comes nearest to the defect. A formation energy has the Fermi level there, and exchanges atoms with O₂ molecules. Atoms keep their numbers in the clean stack. The near atoms' places count from the defect's centre, with z across the layers. Each is at its periodic image nearest that, so a bond may cross the cell's edge. An IAO charge is an atom's charge in our DFT code's intrinsic atomic orbitals.", "band_edges_eV": {"HSE06": {"Si₀.₇₅Ge₀.₂₅": {"valence": 0.0, "conduction": 0.9}, "amorphous SiO₂": {"valence": -3.85, "conduction": 3.62}}, "HISS": {"Si₀.₇₅Ge₀.₂₅": {"valence": 0.0, "conduction": 1.16}, "amorphous SiO₂": {"valence": -4.37, "conduction": 4.18}}, "TASK": {"Si₀.₇₅Ge₀.₂₅": {"valence": 0.0, "conduction": 0.82}, "amorphous SiO₂": {"valence": -3.62, "conduction": 4.88}}, "r²SCAN": {"Si₀.₇₅Ge₀.₂₅": {"valence": 0.0, "conduction": 0.55}, "amorphous SiO₂": {"valence": -3.25, "conduction": 3.12}}, "G₀W₀ from HSE06, in the bulk crystal, on HSE06's scale, with no like correction to the defect's levels": {"known_error": "G₀W₀'s edges aren't shown to be better than the hybrids'. It has no vertex terms or vibrations, its gap of Si is 1.41 eV, or 26% over the 1.12 measured at room temperature, and a start from r²SCAN made seven crystals' gaps 6 to 15% narrower.", "Si₀.₇₅Ge₀.₂₅": {"valence": -0.55, "conduction": 0.61}}}, "lowest held charges as the Fermi level rises through the gap of Si₀.₇₅Ge₀.₂₅": {"HSE06": ["0"], "HISS": ["0"], "TASK": ["0"], "r²SCAN": ["0"]}, "charge_states": [{"charge": "0", "formation_energy_eV": {"HSE06": -2.67, "HISS": -2.92, "r²SCAN": -2.84}, "in_HSE06": {"net_spin_moment_mu_B": 0, "atoms": [{"atom": "O232", "bonds_angstrom": {"Si53": 1.617, "Si64": 1.617}, "bond_angles_degrees": [158.1], "iao_charge": -0.92}, {"atom": "Si53", "bonds_angstrom": {"O232": 1.617, "Si50": 2.322, "Si54": 2.323, "Ge41": 2.364}, "bond_angles_degrees": [94.4, 106.6, 107.2, 114.6, 115.1, 116.0], "iao_charge": 0.58, "iao_charge_in_the_clean_stack": 0.02}, {"atom": "Si64", "bonds_angstrom": {"O232": 1.617, "Si71": 2.324, "Si61": 2.326, "Si80": 2.333}, "bond_angles_degrees": [99.1, 99.3, 112.5, 113.8, 114.6, 115.4], "iao_charge": 0.57, "iao_charge_in_the_clean_stack": 0.0}], "new_bonds_angstrom": {"Si53–O232": 1.62, "Si64–O232": 1.62}, "broken_bonds_angstrom": {"Si53–Si64": 3.18}, "largest_move_of_a_host_atom_angstrom": {"within 5 Å": 0.41, "beyond": 0.17}, "included_correction_for_periodic_images_eV": 0.0, "near_atoms_angstrom": {"O232": [0.0, 0.0, 0.0], "Si53": [-1.17, 0.0, -1.11], "Si64": [0.67, 0.0, 1.47], "Ge41": [0.31, -0.02, -2.95], "Si71": [1.92, 1.96, 1.3], "Si61": [1.9, -1.97, 1.33], "Si54": [-2.38, -1.96, -0.82], "Si50": [-2.4, 1.96, -0.81], "Si80": [-0.91, 0.01, 3.18], "Si49": [3.12, 1.91, -0.73], "Ge52": [3.13, -1.9, -0.74], "Si43": [1.72, -1.92, -2.72], "Ge37": [1.74, 1.95, -2.73], "Si59": [-0.93, -3.82, -0.74], "Si70": [0.45, -3.81, 1.19], "Ge58": [-0.96, 3.86, -0.81], "Ge69": [0.48, 3.86, 1.18]}}, "change of HSE06's formation energy in a cell of twice the area, eV": 0.0, "higher_forms_without_the_electronic_search": {"r²SCAN": [{"eV_higher": 0.2, "net_spin_moment_mu_B": 0, "new_bonds_angstrom": {"Si61–O232": 1.61, "Si64–O232": 1.62}, "broken_bonds_angstrom": {"Si61–Si64": 3.15}}]}}], "to_add_to_HSE06's_formation_energies_eV": {"with O from amorphous SiO₂ that is in equilibrium with the element Si": 4.29}, "charges_tried_and_not_held": {"HSE06": {"+1": "a hole lay in the stack's own filled states, wholly or in part"}, "r²SCAN": {"+1": "a hole lay in the stack's own filled states, wholly or in part"}}, "agreement_of_the_functionals": {"formation_energies_of_one_sign": "1 of 1"}, "run_times": ["r²SCAN relaxation in our DFT code, 5 runs (231 to 232 atoms): 51 to 199 s each on 16 vCPUs (AMD EPYC, Intel Xeon, Intel Xeon 6975P-C).", "search of the defect's forms with the learned potential PET-MAD, 2 runs (232 atoms): 242 to 271 s each on 16 vCPUs (Intel Xeon).", "r²SCAN single point with a search for lower states in our DFT code (231 atoms): 155 s on 16 vCPUs (AMD EPYC).", "r²SCAN rough single points on the proposed forms in our DFT code, 5 runs (232 atoms): 32 to 123 s each on 16 vCPUs (AMD EPYC, AMD EPYC 9755).", "r²SCAN relaxation in our DFT code, 8 runs (231 to 232 atoms): 11 to 15 s each on one H100.", "relaxations with a learned potential, and not DFT, 2 runs (232 atoms): 6 to 8 s each on one shared H100.", "r²SCAN single point with a search for lower states in our DFT code (232 atoms): 11 s on one H100.", "HSE06 relaxation in our DFT code (231 atoms): 279 s on 16 vCPUs (AMD EPYC).", "HSE06 single point with a search for lower states in our DFT code (231 atoms): 31 s on one H200.", "HSE06 relaxation in our DFT code, 3 runs (232 to 463 atoms): 14 to 35 s each on one H100.", "HSE06 single point with a search for lower states in our DFT code (232 atoms): 33 s on one H100.", "HISS single point with a search for lower states in our DFT code (232 atoms): 49 s on one H100.", "HISS single point with a search for lower states in our DFT code (231 atoms): 48 s on one H200.", "TASK single point with a search for lower states in our DFT code (232 atoms): 12 s on one H100.", "TASK single point with a search for lower states in our DFT code (231 atoms): 124 s on 16 vCPUs (AMD EPYC).", "HSE06 relaxation in our DFT code (462 atoms): 39 s on one H200."]}